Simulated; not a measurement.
{"formula": "Ti3SnO8", "space_group": "Immm", "property": "point defect", "of": {"defect": "O vacancy", "site": ["O", "4i", 0, 0, 0.3072]}, "method": {"name": "r²SCAN supercell at one k-point, searched from several starting structures in PBEsol, corrected for its size, and set against HSE06's band edges", "program": "VASP 6.6.1, with our DFT code for the band edges and the permittivity, and pydefect 0.10.1 for the correction", "known_error": "Seven anion vacancies' levels were 0.6 eV from measured ones on average; formation energies were 0.5 eV off for Schottky and Frenkel pairs, nearly all in halides, and a like calculation of neutral oxygen vacancies was 0.8 eV off."}, "notes": ["In such a compound of Ti, HSE06's gap may be too wide as well as too narrow, and the levels' depths err with it. The edges' error also passes into the formation energies of charged states, and of those with a shallow or localised carrier.", "The remaining notes are on the crystal's structure and ground state.", "Another structure of this formula, one from Alexandria in space group P2, lies 14 meV per atom below the crystal.", "The gap in r²SCAN is typically 20 to 30% too narrow, by our tests."], "caution": "Some of these results are doubtful; see the notes after them.", "values": {"host_band_gap_eV": 3.38, "stable_charges": [2, 1, 0], "further_charges_may_be_stable": true, "transition_levels": [{"charges": "+2/+1", "above_valence_band_eV": 3.07, "below_conduction_band_eV": 0.31, "kind": "electron localised at the defect"}, {"charges": "+1/0", "above_valence_band_eV": null, "below_conduction_band_eV": null}], "formation_energy_with_fermi_level_at_valence_band_top_eV": {"+2": -3.93, "+1": -0.86, "0": null}, "formation_energy_with_fermi_level_in_mid_gap_eV": -0.55, "growth_for_these_energies": {"favours_the_defect": "most", "chemical_potentials_from_elements_at_0_K_eV": {"O": -2.8}, "in_equilibrium_with": ["the phases into which the crystal would decompose, in its place", "elemental Sn", "solid TiO₂ from the Materials Project"]}, "opposite_growth": {"chemical_potentials_from_elements_at_0_K_eV": {"O": -1.1}, "in_equilibrium_with": ["the phases into which the crystal would decompose, in its place", "O₂ gas at 1000 K and 1 bar"], "adds_to_formation_energy_eV": 1.7}, "unpaired_electrons": {"+2": 0, "+1": 1}, "capture_of_a_carrier": {"charge_before": 1, "captures": "hole", "zero_phonon_line_eV": 3.07, "relaxation_energy_eV": 0.52, "mean_phonon_energy_meV": 87, "huang_rhys_factor": 6.0, "classical_barrier_to_nonradiative_capture_eV": 3.11, "emission_peak_if_radiative_eV": 2.55, "emission_width_at_300_K_eV": 0.52}}, "structure": {"cell": {"a": 6.032, "b": 6.565, "c": 6.568}, "sites": [["Ti", "2a", 0, 0, 0], ["Ti", "4f", 0.2513, 0.5, 0], ["Sn", "2b", 0, 0.5, 0.5], ["O", "4i", 0, 0, 0.3072], ["O", "4j", 0.5, 0, 0.3105], ["O", "8n", 0.2384, 0.1997, 0]], "relaxed_in": "r²SCAN", "starting_structure": "an ordered model of a disordered alloy, made by putting other elements into a structure from the Materials Project or the Crystallography Open Database and relaxing it with the learned potential PET-OMat"}, "ground_state": {"method": "r²SCAN", "program": "our DFT code", "energy_above_hull_meV_per_atom": 37, "magnetic_order": "none"}, "notes_on_the_results": {"notes": ["By its imaginary polar vibration the perfect crystal would distort at 0 K, and these numbers are for the undistorted form.", "Charges from +2 to 0 were calculated, in a supercell of 96 atoms whose images lie 11.1 Å apart. There, at one mean-value k-point, away from Γ, VASP relaxed seven defect structures with PBEsol, and then, with r²SCAN, the best at each charge that the defect held. A relaxation stops, often at its first step in the second functional, once it is predicted to gain under 4 meV more in the first or 8 meV in the second, and that gain is counted. One that runs out of steps may have up to 50 meV left. The size correction (after Kumagai and Oba) uses a static permittivity taken as 162 to over 200 by axis. In our DFT code's perturbation theory with r²SCAN a polar vibration is imaginary, at 58i cm⁻¹, so the crystal has no static permittivity of its own, and that vibration is taken as real and very soft. Of three sites it is on the one that is lowest at a charge of +2, by 0.31 and 0.68 eV in PBEsol. Its other charges were started only there, and on another site its levels may differ.", "Aligned by the mean electrostatic potential, HSE06's valence-band top lies 0.69 eV below r²SCAN's, and its conduction-band bottom 0.51 eV above r²SCAN's, whose gap is 2.19 eV with the supercell's settings. These values leave out spin–orbit coupling, which hardly changes the ground state's gap. Unless it is said below, a deep level stays put while those edges move, so its depth changes by that edge's shift.", "At the level (+2/+1) the electron is localised on and around one Ti (one with 6 O neighbours). Its energy is taken from the orbital that it fills, in the distorted cell with that orbital empty, since r²SCAN would spread it out, and moves with the conduction-band bottom from r²SCAN to HSE06. The level (+1/0) isn't given: a further electron may well be held like the one before it, but this method can't show how deeply. It isn't known whether the defect can turn negative.", "At a charge of +2, its 3 nearest Ti (at first 1.96 to 2.02 Å away) move about 0.25 Å outwards. At a charge of +1 the defect has the localised electron. 42% of its orbital is on one Ti, with 30% on another Ti nearby. The first Ti's 6 bonds to O, of 1.90 to 2.02 Å, lengthen by between 0.01 and 0.06 Å.", "These energies put the crystal 37 meV per atom above its competing phases of other formulas, so it is taken as level with them, which narrows the chemical potentials' range or fixes them.", "At a charge of +1 the defect can capture a hole from the valence-band top, which frees 3.07 eV. The atoms then move, by 0.9 amu^½ Å in mass-weighted distance, and give 0.52 eV to phonons, so the emission peaks at 2.55 eV. Of that relaxation, 0.23 eV is the correction for the cell's size, mostly for the ions' polarisation beyond it. The motion and its forces are only those within the cell. By the forces that set off that motion, the phonons' mean energy is 87 meV, and so the Huang–Rhys factor is 6.0. That makes the band 0.50 eV wide at half its height in the cold, and 0.52 eV at 300 K. The two states' parabolas cross 3.1 eV up, which is the classical barrier to capture without light. Any error in HSE06's gap passes into these energies. Stiff modes rule the phonons' mean energy, so the Huang–Rhys factor is a lower bound. In our tests in GaN, this method's emission peaks were 0.15 to 0.9 eV too low.", "Whether the perfect crystal traps an electron as deeply isn't known.", "These numbers aren't settled, and are only for information. With the Fermi level at the valence-band top, the formation energy came out at 2.52 eV or less at a charge of 0. A bound isn't a run's energy, but that of the next charge with a weakly bound carrier added.", "O₂ is taken as no richer than at 1000 K and 1 bar, and all else is at 0 K. With the Fermi level less than 1.97 eV above the valence-band top its energy is below zero, so it would form until it had pushed the Fermi level back."]}, "run_times": {"this_property": ["Our DFT code, r²SCAN single point (12 atoms, 4×4×4 k-mesh): 6 s on 4 vCPUs (AMD EPYC).", "Our DFT code, HSE06 single point (12 atoms, 4×4×4 k-mesh): 13 s on 16 vCPUs (AMD EPYC).", "Our DFT code, r²SCAN single point with band energies (12 atoms, 192 k-points, bands at 4 k-points): 7 s on 4 vCPUs (AMD EPYC).", "Our DFT code, r²SCAN DFPT Γ-point phonons, permittivity and Born charges with their ground state (12 atoms, 108 k-points, 108-point k-mesh for the density and further k-points of its own for the field's response): 26 s on 16 vCPUs (AMD EPYC).", "pydefect, finite-size charge corrections, 10 runs: 2 to 4 s each on 4 vCPUs, summing to 24 s.", "Its runs, timed or not, include those on the perfect crystal, and any on an element, but not those behind its hull of competing phases."]}}